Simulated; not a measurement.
{"reaction": "[ZrCl(OH)₃(H₂O)₂] + Cl⁻ + H⁺ ⇌ [ZrCl₂(OH)₂(H₂O)₂] + H₂O", "what": "Exchange of hydroxide, oxide or water for Cl⁻, and a proton, to give Zr(IV) with 2 × chloride, at a net charge of 0", "ligand": {"name": "chloride", "as_a_neutral_molecule": "HCl", "SMILES_without_its_movable_protons,_and_with_its_donors_numbered": "[Cl-:1]"}, "about": "An equilibrium in water at 25 °C and infinite dilution, of the sort that decides what wet etches, cleans and polishes dissolve and keep in solution. A complex here has one central atom, and is given in its lowest form found, with whatever number of bound waters that has. Ions and ligands are crossed to fill series, so many of these species would really precipitate, polymerise or react further, or form too slowly to be seen, and none of that is considered.", "series": ["Exchange of hydroxide, oxide or water for Cl⁻, and a proton, to give M(IV) with 2 × chloride, at a net charge of 0", "Exchange of hydroxide, oxide or water for L, with a charge of −1, and a proton, to give Zr(IV) with 2 × L, at a net charge of 0", "Exchange of hydroxide, oxide or water for Cl⁻, and a proton, to give Zr(IV) with n × chloride, at a net charge of 0", "Exchange of hydroxide, oxide or water for Cl⁻, and a proton, to give Zr(IV) with 2 × chloride, at a net charge of q"], "method": {"solvent": "There are two models of the water, both inside a continuum. The fuller one gives each solute 12 explicit outer waters, beyond any that are bound to its centre. The other has no outer waters. The continuum has no hydrogen bonds, and hydrates small or highly charged ions too weakly, so without outer waters a reaction that neutralises charge is often too favourable by many powers of ten.", "structures": "The learned potential OrbMol-v2, with a cheap continuum and corrections from DFT, searched the number of bound waters, the donors, the protons' places, the shape and the conformation. The lowest forms were then relaxed in B3LYP-D4 by PySCF, in C-PCM water with SMD's radii, with def2-SVP on H to F, def2-TZVP on heavier atoms (less the main groups' f functions), and diffuse functions on N, chalcogens and halogens. They were ranked by their free energy in ωB97M-V, the main method, less 8 kJ/mol for each bound water, which is our estimate of its gain from outer waters. The lowest was given outer waters, as were any close second and any likely form with one or two more bound waters, which may last only among outer ones. The lowest of those was then taken, by that method and the potential's vibrations, or by DFT's own where those were in doubt. It's used in every method. The model with no outer waters uses the form from which that cluster was begun, which needn't be its own lowest. Except under its clusters, a species is described below as it is with no outer waters.", "outer_waters": "The learned potential searched about 250 arrangements of the outer waters on that form, and B3LYP-D4 relaxed the whole of the likeliest cluster in which the solute keeps its protons and ligands. Its vibrations are from one-sided differences of DFT's forces, less the potential's estimate of their anharmonic error. A solute X has the chemical potential of X(H₂O)₁₂, less that of (H₂O)₁₂ at a twelfth of the liquid's concentration. One minimum so stands for the liquid's many arrangements. Bound waters may come off as it relaxes, which leaves more than 12 outer ones, and those further ones are subtracted at water's own chemical potential. The solute's conformation isn't searched again among the waters, so it may keep an inner hydrogen bond that they would really open. A free ligand, or an ion with only water's ligands, usually has the mean of two or three independent searches. Any CCSD(T) value with outer waters is ωB97M-V's, plus what CCSD(T) changes in the reaction without them, in which each proton is for this counted as H₃O⁺ less H₂O. There is none if a species has another form among the waters.", "free_energies": "All methods share the terms for nuclear motion: a rigid rotor with B3LYP-D4's unscaled harmonic vibrations, from differences of its forces, with Grimme's free-rotor entropy for modes under about 100 cm⁻¹. Small imaginary wavenumbers, which waters' nearly free turns often give, count as real. The terms include the spin's multiplicity and the symmetry number, which for a complex and its clusters is that of its donors on the nearest ideal polyhedron, halved if it's chiral and its ligand isn't. A linear complex has the whole molecule's, if that is larger. Other forms, conformers and orbital degeneracy aren't counted. Solutes are at 1 mol/L, and water is the pure liquid.", "stand_ins": "So it searched again, with a closed-shell element standing in for the centre, for the outer waters of [ZrCl(OH)₃(H₂O)₂], and for the outer waters of [ZrCl₂(OH)₂(H₂O)₂]. DFT relaxed both results with the real element, and the second was taken if it was clearly lower or a new form.", "energies": "Final energies are single points by PySCF, in the def2-TZVPD basis with density fitting, in SMD's continuum of water at 25 °C, with SMD18's radii for Br and I and at least 2 Å for each metal. Elements past Kr have def2's scalar-relativistic core potentials, and there is no other relativity, no spin–orbit coupling and no counterpoise correction. The second continuum is C-PCM, with 1.2 times the van der Waals radii (1.32 Å for H, and at least 2.4 Å for metals) and no surface tensions. The values in a vacuum are on the same structures. There most ions with two or more negative charges don't bind their last electrons, which only the basis holds in. CCSD(T) is a composite estimate of its basis limit in a vacuum, with ωB97M-V's solvation energy added: Hartree–Fock in quadruple zeta, MP2's correlation extrapolated from triple and quadruple zeta (both by PySCF), and Psi4's DLPNO-CCSD(T) less its local MP2 in triple zeta, with its normal cut-offs, but for a tight one on pairs and looser ones on triples. The bases are jun-cc-pV(n+d)Z for H, B to F and Al to Cl, cc-pwCVnZ for the d block, and aug-cc-pwCVnZ less its highest diffuse shell for the heavier p block, with core potentials from Cu on. The d block's outer cores and the heavier p block's d shells are correlated, and other cores are frozen. On 14 small reactions of ours, the local approximation was 0.014 eV (0.6% of their mean size) from canonical CCSD(T) on average, and at most 0.04 eV (3%), and bound every complex a little too weakly. ", "water": "With outer waters, a water molecule's chemical potential is the step from (H₂O)₁₂ to (H₂O)₁₃, by the means of about 16 searches of each. Without them, it's that of one molecule in the continuum, at 55.34 mol/L.", "protons": "With outer waters, the proton's chemical potential is calculated, as the step from (H₂O)₁₂ to H⁺(H₂O)₁₂. Without them it isn't calculated: its hydration free energy is −1112.5 kJ/mol, which Tissandier and colleagues derived from measurements (as given by Kelly, Cramer and Truhlar, J. Phys. Chem. B 111, 408).", "properties": "Charges, spins and Wiberg's bond orders are of ωB97M-V's orbitals in SMD, in intrinsic atomic orbitals that are built on the free atoms' Hartree–Fock orbitals. The frontier levels are that calculation's too, where the lowest empty one is often a diffuse state, and the dipole is about the centre of mass.", "tests": "Of 464 species that were searched again with twice the starts, 13 came out over 14 kJ/mol lower with outer waters, which is 2.5 powers of ten in a constant, and 13 as much higher. The largest fall was 25 kJ/mol. Of 925 searches of outer waters on ions that had several, 1 ended over 25 kJ/mol above their middle one, or the lower of two. Such a stray is left out, but wouldn't be noticed in a complex with a ligand, which nearly always has only one. In 189 reactions with no outer waters, ωB97M-V/def2-QZVPPD was 2.9 kJ/mol from the main method on average (4.2% of their free energies' mean size). In 189 reactions with no outer waters, ωB97M-V by Psi4 was 0.9 kJ/mol from the main method on average (1.3% of their free energies' mean size).", "runs": "The runs below include those on rival forms, whose warnings needn't apply to the forms that are used."}, "results": [{"model": "with 12 outer waters", "equation": "[ZrCl(OH)₃(H₂O)₂] + Cl⁻ + H⁺ ⇌ [ZrCl₂(OH)₂(H₂O)₂] + H₂O", "known_error": "We found too few measured constants of this sort to check it. As a rough guide, this is the check of our binding constants. Against 553 binding constants that were measured, or follow from measured constants, ωB97M-V's values with 12 outer waters were 2.5 powers of ten off on average (50% of their mean size), with a mean error of +1.8.", "scatter": "Independent searches of one solute's outer waters scatter by about 6 kJ/mol, which here is a standard deviation of about 1.5 in the value.", "log₁₀ K of exchange": {"ωB97M-V": 0.5, "PBE0-D3(BJ)": -0.2, "r²SCAN-D4": -0.6, "CCSD(T)": 2.7}, "agreement": "The 4 methods differ in sign, and span 3.3. They share the structures and the model of the water, whose errors aren't in that spread."}, {"model": "with no outer waters", "equation": "[ZrCl(OH)₃(H₂O)₂] + Cl⁻ + H⁺ ⇌ [ZrCl₂(OH)₂(H₂O)₂] + H₂O", "known_error": "We found too few measured constants of this sort to check it. As a rough guide, this is the check of our binding constants. Against 553 binding constants that were measured, or follow from measured constants, ωB97M-V's values with no outer waters were 9.3 powers of ten off on average (185% of their mean size), with a mean error of +9.3.", "log₁₀ K of exchange": {"ωB97M-V": 6.2, "PBE0-D3(BJ)": 9.5, "r²SCAN-D4": 8.3, "LC-ωPBE-D3(BJ)": 9.6, "CCSD(T)": 10.0}, "agreement": "The 5 methods agree in sign, and span 3.8, or 61% of ωB97M-V's value. They share the structures and the model of the water, whose errors aren't in that spread.", "in_another_continuum": {"ωB97M-V in C-PCM": 2.6}}], "free_energy's_parts_kJ_per_mol": {"ωB97M-V energy in a vacuum": -1444.6, "ωB97M-V SMD solvation": 249.3, "the protons' cited hydration": 1112.5, "B3LYP-D4 nuclear motion, with spin and symmetry": 47.3, "total with no outer waters": -35.5, "ωB97M-V change to the model with outer waters": 32.6, "total with 12 outer waters": -2.9}, "species": [{"species": "[ZrCl(OH)₃(H₂O)₂]", "spin": "singlet", "coordination_number": 6, "shape": "distorted octahedral", "opposite_each_other": ["Cl and OH", "H₂O and OH", "H₂O and OH"], "bonds_to_the_centre": [{"donor": "Cl", "B3LYP-D4_lengths_Å": [2.56], "ωB97M-V_bond_orders": [0.6]}, {"donor": "OH", "B3LYP-D4_lengths_Å": [1.985, 1.987, 2.004], "ωB97M-V_bond_orders": [0.91, 0.9, 0.82]}, {"donor": "H₂O", "B3LYP-D4_lengths_Å": [2.349, 2.35], "ωB97M-V_bond_orders": [0.28, 0.28]}], "ωB97M-V_charges_e": {"Zr": 1.62, "Cl": -0.6, "H₂O, on average": 0.16, "OH, on average": -0.45}, "most_positive_proton": {"on": "O", "ωB97M-V_charge_e": 0.437, "B3LYP-D4_bond_length_Å": 0.971}, "ωB97M-V_levels_eV": {"highest filled": -10.318, "lowest empty": 0.523}, "ωB97M-V_dipole_D": 14.02, "ωB97M-V_SMD_solvation_energy_kJ_per_mol": -172.1, "CCSD_T1_diagnostic": 0.0159, "B3LYP-D4_zero_point_energy_kJ_per_mol": 221.0, "symmetry_number": 1, "searched": {"relaxations by the learned potential": 264, "constitutions ranked by DFT": 16, "forms that DFT began to relax": 6}, "other_forms": [{"form": "[ZrCl(OH)₃(H₂O)₃]", "spin": "singlet", "shape": "capped octahedral", "donors": {"Cl": 1, "H₂O": 3, "OH": 3}, "free_energy_above_it_with_no_outer_waters_kJ_per_mol": {"ωB97M-V": 27.9, "PBE0-D3(BJ)": 33.8, "r²SCAN-D4": 27.0, "LC-ωPBE-D3(BJ)": 35.6}}, {"form": "[ZrCl(OH)₃(H₂O)]", "spin": "singlet", "shape": "trigonal bipyramidal", "donors": {"Cl": 1, "OH": 3, "H₂O": 1}, "free_energy_above_it_with_no_outer_waters_kJ_per_mol": {"ωB97M-V": 27.2, "PBE0-D3(BJ)": 20.9, "r²SCAN-D4": 26.4, "LC-ωPBE-D3(BJ)": 24.2}}], "its_clusters_with_outer_waters": [{"hydrogen_bonds_given_to_the_outer_waters": 6, "hydrogen_bonds_taken_from_them": 5, "ωB97M-V_charge_on_them_e": 0.14, "B3LYP-D4_bonds_to_the_centre_Å": {"Cl": [2.603], "OH": [1.988, 2.018, 2.025], "H₂O": [2.26, 2.336]}, "ωB97M-V_chemical_potential_less_that_with_no_outer_waters_kJ_per_mol": -3.8}]}, {"species": "Cl⁻", "spin": "singlet", "ωB97M-V_most_negative_donor's_charge_e": -1.0, "ωB97M-V_levels_eV": {"highest filled": -8.9, "lowest empty": 2.17}, "ωB97M-V_dipole_D": 0.0, "ωB97M-V_SMD_solvation_energy_kJ_per_mol": -269.7, "CCSD_T1_diagnostic": 0.0066, "B3LYP-D4_zero_point_energy_kJ_per_mol": 0.0, "symmetry_number": 1, "its_clusters_with_outer_waters": [{"hydrogen_bonds_given_to_the_outer_waters": 0, "hydrogen_bonds_taken_from_them": 4, "ωB97M-V_charge_on_them_e": -0.25, "ωB97M-V_chemical_potential_less_that_with_no_outer_waters_kJ_per_mol": -32.2}, {"hydrogen_bonds_given_to_the_outer_waters": 0, "hydrogen_bonds_taken_from_them": 4, "ωB97M-V_charge_on_them_e": -0.27, "ωB97M-V_chemical_potential_less_that_with_no_outer_waters_kJ_per_mol": -30.5}, {"hydrogen_bonds_given_to_the_outer_waters": 0, "hydrogen_bonds_taken_from_them": 4, "ωB97M-V_charge_on_them_e": -0.26, "ωB97M-V_chemical_potential_less_that_with_no_outer_waters_kJ_per_mol": -31.9}]}, {"species": "[ZrCl₂(OH)₂(H₂O)₂]", "spin": "singlet", "coordination_number": 6, "shape": "distorted octahedral", "opposite_each_other": ["Cl and H₂O", "Cl and OH", "H₂O and OH"], "bonds_to_the_centre": [{"donor": "Cl", "B3LYP-D4_lengths_Å": [2.476, 2.535], "ωB97M-V_bond_orders": [0.76, 0.64]}, {"donor": "OH", "B3LYP-D4_lengths_Å": [1.945, 1.976], "ωB97M-V_bond_orders": [1.02, 0.91]}, {"donor": "H₂O", "B3LYP-D4_lengths_Å": [2.304, 2.324], "ωB97M-V_bond_orders": [0.31, 0.29]}], "ωB97M-V_charges_e": {"Zr": 1.51, "Cl, on average": -0.54, "OH, on average": -0.39, "H₂O, on average": 0.18}, "most_positive_proton": {"on": "O", "ωB97M-V_charge_e": 0.443, "B3LYP-D4_bond_length_Å": 0.972}, "ωB97M-V_levels_eV": {"highest filled": -10.283, "lowest empty": 0.486}, "ωB97M-V_dipole_D": 14.02, "ωB97M-V_SMD_solvation_energy_kJ_per_mol": -161.7, "CCSD_T1_diagnostic": 0.0155, "B3LYP-D4_zero_point_energy_kJ_per_mol": 193.7, "symmetry_number": 0.5, "searched": {"relaxations by the learned potential": 264, "constitutions ranked by DFT": 21, "forms that DFT began to relax": 6}, "B3LYP-D4_harmonic_wavenumbers_cm⁻¹": "65i 78 84 91 110 135 142 145 149 160 172 196 199 233 256 264 286 291 319 343 378 522 560 601 640 1562 1568 3742 3751 3820 3826 3830 3865", "B3LYP-D4_atoms_Å": "Zr 0.000 0.000 0.000; Cl 1.121 1.677 1.436; Cl 1.723 -1.803 0.458; O 0.740 0.588 -1.699; O -0.859 -0.959 1.935; O -1.794 0.825 -0.088; O -1.030 -1.800 -1.003; H 1.412 0.545 -2.390; H -0.714 -2.707 -0.859; H -0.536 -1.800 2.298; H -2.620 0.647 0.383; H -1.814 -0.926 2.107; H -2.001 -1.835 -0.974", "its_clusters_with_outer_waters": [{"hydrogen_bonds_given_to_the_outer_waters": 6, "hydrogen_bonds_taken_from_them": 4, "ωB97M-V_charge_on_them_e": 0.24, "B3LYP-D4_bonds_to_the_centre_Å": {"Cl": [2.492, 2.552], "OH": [1.944, 2.033], "H₂O": [2.231, 2.329]}, "ωB97M-V_chemical_potential_less_that_with_no_outer_waters_kJ_per_mol": -4.7}], "the_first_cluster's_B3LYP-D4_atoms_Å": "Zr 0.000 0.000 0.000; Cl 1.719 1.197 1.348; Cl 1.502 -2.058 -0.140; O 0.420 0.763 -1.739; O -0.802 -1.057 1.914; O -1.497 1.315 0.404; O -1.514 -1.357 -0.917; H -0.139 0.999 -2.521; H -1.467 -2.352 -0.797; H -0.797 -2.054 1.979; H -2.155 1.135 1.101; H -1.746 -0.791 2.087; H -2.475 -1.113 -0.788; O -4.064 -0.648 -0.525; H -4.747 -1.225 -0.945; H -4.049 0.201 -1.021; O 1.440 -4.664 3.081; H 1.399 -4.952 4.006; H 1.949 -3.811 3.095; O -3.211 1.687 -1.715; H -2.554 1.578 -0.982; H -3.509 2.622 -1.623; O -1.285 4.025 0.144; H -1.313 3.045 0.288; H -1.211 4.410 1.029; O -3.627 4.394 -1.244; H -4.351 4.591 -0.630; H -2.813 4.366 -0.681; O -3.316 -0.138 2.041; H -3.758 -0.395 1.195; H -3.972 -0.235 2.746; O -1.346 1.441 -3.701; H -2.099 1.531 -3.064; H -1.579 0.688 -4.265; O 2.665 -2.236 2.921; H 2.051 -1.650 3.426; H 2.436 -2.066 1.987; O 0.756 -0.670 4.213; H 1.076 0.245 4.218; H 0.151 -0.713 3.439; O -0.902 -3.726 2.144; H -0.065 -4.118 2.518; H -1.613 -3.993 2.747; O -1.508 -3.977 -0.508; H -1.257 -3.998 0.448; H -0.775 -4.411 -0.971; O -5.911 -2.303 -1.701; H -6.649 -2.541 -1.118; H -5.509 -3.152 -1.943"}], "run_times": ["a search by a learned potential (OrbMol-v2, with a cheap continuum), with single points by B3LYP-D4 in C-PCM water in PySCF, 3 runs (3 to 20 atoms): 18 to 128 s each on 8 vCPUs (AMD EPYC, Intel Xeon).", "relaxation of the likeliest forms by B3LYP-D4 in C-PCM water, in PySCF, 2 runs (16 to 17 atoms): 357 to 414 s each on 8 vCPUs (AMD EPYC, Intel Xeon).", "a search by a learned potential (OrbMol-v2, with a cheap continuum), with single points and forces by B3LYP-D4 in C-PCM water in PySCF, 2 runs (19 to 20 atoms): 215 to 309 s each on 8 vCPUs (AMD EPYC).", "relaxation of the likeliest forms by B3LYP-D4 in C-PCM water, in PySCF (3 atoms): 17 s on 4 vCPUs (AMD EPYC).", "vibrations by B3LYP-D4 in C-PCM water, in PySCF, 2 runs (3 to 11 atoms): 5 to 305 s each on 4 vCPUs (AMD EPYC).", "def2-TZVPD single points in PySCF, in four functionals in SMD water, and in ωB97M-V also in C-PCM and a vacuum, 10 runs (1 to 17 atoms): 9 to 479 s each on 4 vCPUs (AMD EPYC, Intel Xeon).", "vibrations by B3LYP-D4 in C-PCM water, in PySCF, 3 runs (13 to 17 atoms): 177 to 279 s each on 16 vCPUs (AMD EPYC).", "a search for forms with more bound waters by a learned potential (OrbMol-v2, with a cheap continuum), with single points by B3LYP-D4 in C-PCM water in PySCF, 2 runs (19 to 20 atoms): 68 to 74 s each on 8 vCPUs (AMD EPYC).", "a search of outer waters by a learned potential (OrbMol-v2, with a cheap continuum), 5 runs (37 to 50 atoms): 419 to 1,004 s each on 32 vCPUs (AMD EPYC).", "relaxation with outer waters by B3LYP-D4 in C-PCM water, in PySCF, 7 runs (37 to 50 atoms): 310 to 963 s each on 16 vCPUs (AMD EPYC, Intel Xeon).", "a search of outer waters by a learned potential (OrbMol-v2, with a cheap continuum), with a closed-shell stand-in for the centre, 2 runs (49 to 50 atoms): 797 to 969 s each on 32 vCPUs (Intel Xeon).", "vibrations with outer waters by B3LYP-D4 in C-PCM water, in PySCF, 7 runs (37 to 50 atoms): 642 to 1,662 s each on 32 vCPUs (AMD EPYC).", "def2-TZVPD single points in PySCF, in three functionals in SMD water, 2 runs (49 to 50 atoms): 1,192 to 1,439 s each on 16 vCPUs (AMD EPYC, Intel Xeon).", "single point by B3LYP-D4 in C-PCM water, in PySCF (1 atoms): 11 s on 4 vCPUs (AMD EPYC).", "def2-TZVPD single points in PySCF, in three functionals in SMD water, 3 runs (37 atoms): 535 to 639 s each on 8 vCPUs (AMD EPYC, Intel Xeon)."]}